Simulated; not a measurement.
{"formula": "MgMoO4", "space_group": "C2/c", "property": "spin–orbit splittings at the band edges", "method": {"name": "r²SCAN with spin–orbit coupling", "program": "our DFT code", "known_error": "In our tests on 11 semiconductors with no atom heavier than tellurium, r²SCAN's split-off energies were typically 5% under the measured ones (in Carrier and Wei, arXiv:cond-mat/0403409), while its gaps are usually too narrow, and its spin splittings have had only one test against measurement (Sakano et al., arXiv:1205.3005)."}, "notes": ["The bands, and so the gap, were made self-consistent with spin–orbit coupling, with no atom moved.", "The crystal has an inversion, which with time reversal keeps every level twofold, so no band's spins are split.", "The remaining notes are on the crystal's structure and ground state.", "In a wide-gap oxide of Ti, V, Nb, Ta, Mo or W, the gap in r²SCAN+rVV10 is typically 0 to 15% below the measured edge of absorption, by our tests."], "caution": "The crystal's structure or ground state is in some doubt; see the notes after the results.", "values": {"r²SCAN_gap_without_the_coupling_eV": 3.37, "r²SCAN_gap_with_the_coupling_eV": 3.37, "valence_top_at": "Γ", "conduction_bottom_at": "Γ", "valence_spin_splitting_meV": 0, "valence_spin_splitting_coefficient_α_eV_Å": 0, "conduction_spin_splitting_meV": 0, "conduction_spin_splitting_coefficient_α_eV_Å": 0}, "measured": ["Measured on MgMoO4 (C2/m): band gap 4.97 eV (single crystal, optical absorption edge).", "Measured on MgMoO4 (C2/m): optical gap 4.97 eV (the energy at which the edge's Urbach tails converge, from 100 to 500 K, by optical absorption, on a single crystal)."], "structure": {"cell": {"a": 6.279, "b": 12.014, "c": 4.828, "beta": 130.02}, "sites": [["Mg", "4e", 0, 0.0901, 0.25], ["Mo", "4e", 0, 0.5992, 0.25], ["O", "8f", 0.2171, 0.3175, 0.7317], ["O", "8f", 0.2441, 0.4587, 0.2203]], "relaxed_in": "r²SCAN+rVV10", "starting_structure": "a calculated one from the Alexandria database"}, "ground_state": {"method": "r²SCAN+rVV10", "program": "our DFT code", "energy_above_hull_meV_per_atom": 45, "magnetic_order": "none"}, "repeats": [{"of": "a study of the band edges with spin–orbit coupling", "report": ["VASP calculated the crystal again in r²SCAN with spin–orbit coupling, self-consistently and with no atom moved. VASP's levels were taken at the k-points of our DFT code's edges. The bands without the coupling are our DFT code's.", "Band gap with the coupling: 3.36 eV, direct, at Γ.", "Without the coupling, neither edge is a threefold level that lies clear of the other bands, so no split-off energy is given.", "The crystal has an inversion, which with time reversal keeps every level twofold, so no band's spins are split."]}], "notes_on_the_results": {"notes": ["Without the coupling, neither edge is a threefold level that lies clear of the other bands, so no split-off energy is given.", "The remaining notes are on the crystal's structure and ground state.", "The crystal lies 45 meV per atom above another structure of this formula, one built by analogy with a form of ZnMoO₄, in space group P2/c.", "Another structure of this formula, a measured one (COD 2300504) in space group C2/m, lies 27 meV per atom below the crystal."]}, "run_times": {"this_property": ["Our DFT code, r²SCAN single point, 2 runs (12 atoms): 9 s (60 k-points) and 15 s (252 k-points) on 4 vCPUs (AMD EPYC).", "Our DFT code, r²SCAN single point with band energies (12 atoms, 60 k-points, bands at 139 k-points): 10 s on 16 vCPUs (AMD EPYC).", "Our DFT code, r²SCAN single point with band energies (12 atoms, 60 k-points, bands at 20 k-points): 9 s on 4 vCPUs (AMD EPYC).", "Our DFT code, r²SCAN+SOC single point with band energies (12 atoms, 60 k-points, with a search for the band edges over many further k-points): 12 s on 16 vCPUs (AMD EPYC).", "Together these used 8.1 vCPU-minutes."]}}